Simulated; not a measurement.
{"formula": "In2TiF6", "space_group": "P-3m1", "property": "lattice thermal conductivity", "of": {"temperature_K": 300}, "method": {"name": "harmonic phonons by finite displacements in r²SCAN+U", "program": "Our DFT code for the forces and phonopy 4.13 for the interpolation, with our own scripts for the force constants and sums", "known_error": "In our tests of r²SCAN, 11 of 136 crystals with a measured structure had an imaginary mode, and in 7 crystals whose lowest mode was at 20i to 73i cm⁻¹, VASP's lay within 9 cm⁻¹ of it."}, "notes": ["The remaining notes are on the crystal's structure and ground state.", "In our tests on five chlorides and bromides, the gap in r²SCAN with a U was up to 1.5 eV too narrow. We have tested no fluoride, whose gap may be several eV too narrow."], "caution": "Some of these results are doubtful; see the notes after them.", "structure": {"cell": {"a": 5.934, "c": 4.759}, "sites": [["In", "2d", "1/3", "2/3", 0.3719], ["Ti", "1a", 0, 0, 0], ["F", "6i", 0.151, 0.849, 0.7764]], "relaxed_in": "r²SCAN+U (U = 1.4 eV on Ti)", "starting_structure": "a calculated one, made by putting other elements into a structure from the Materials Project or the Crystallography Open Database and relaxing it with the learned potential PET-OMat"}, "values": {"conductivity_W_per_m_K": null}, "ground_state": {"method": "r²SCAN+U", "program": "our DFT code", "energy_above_hull_meV_per_atom": 41, "magnetic_order": "none"}, "notes_on_the_results": {"notes": ["No conductivity was calculated, since the Boltzmann equation needs every phonon to be real.", "There are imaginary modes at 5 of the 6 wavevectors that were calculated. The lowest calculated mode is 32i cm⁻¹ at Γ. It has 52% of its kinetic energy on F and 40% on In, and moves the atoms mostly perpendicular to c. F moves furthest. So the crystal would distort at 0 K, unless zero-point motion prevents it. Heat can make such a structure stable, which harmonic phonons can't show.", "The remaining notes are on the crystal's structure and ground state.", "Another structure of this formula, one from Alexandria in space group C2/m, lies 24 meV per atom below the crystal."]}, "run_times": {"this_property": ["Our DFT code, r²SCAN+U single point, 9 runs (9 atoms, 144 k-points): 12 to 23 s each on 4 vCPUs (AMD EPYC), summing to 3.0 min.", "Our DFT code, r²SCAN+U single point, 34 runs: from 6 s (18 atoms, 72 k-points) to 28 s (36 atoms, 36 k-points) on 16 vCPUs (AMD EPYC), summing to 8.8 min.", "Our DFT code, r²SCAN+U DFPT permittivity and Born charges with their ground state (9 atoms, 150 k-points, further k-points of its own for the field's response): 20 s on 16 vCPUs (AMD EPYC).", "phonopy, phonon spectrum and thermal properties from given force constants (9 atoms): 4 s on 4 vCPUs (AMD EPYC).", "phonopy, phonon density of states from given force constants (9 atoms): 3 s on 4 vCPUs (AMD EPYC).", "Together these used 2.6 vCPU-hours."]}}